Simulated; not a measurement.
{"formula": "Pd3Pt2Cu", "space_group": "P4/mmm", "property": "magnetic ground state among collinear orders", "method": {"name": "r²SCAN", "program": "dft", "known_error": "On metals with no moment on V to Ni or in an f shell in our tests, it told rightly whether a magnet has a net moment or is an antiferromagnet in 4 of 7, gave moments to 7 of 18 that have no magnetic order, and made weak magnets' moments several times too large. Its competing phases and elements may have used any of our builds. Put on one zero, their energies agreed within 0.13 meV per atom in nine of ten, but about one magnetic run in fifty ended in another state."}, "notes": ["The moments are spins alone, and a site's is that within a sphere whose radius is about 0.4 of its atom's shortest bond.", "A label such as Pd1 counts that element's sites, in the structure's order.", "The values with spin–orbit coupling rest on a further run, with no atom moved and the spins started along c. All the others leave it out."], "caution": "Some of these results are doubtful; see the notes after them.", "structure": {"cell": {"a": 2.76, "c": 11.396}, "sites": [["Pd", "1a", 0, 0, 0], ["Pd", "2g", 0, 0, 0.3481], ["Pt", "2h", 0.5, 0.5, 0.173], ["Cu", "1d", 0.5, 0.5, 0.5]], "relaxed_in": "r²SCAN", "starting_structure": "a calculated one from the Alexandria database"}, "values": {"magnetic_order": "ferromagnetic", "kind_of_order_is_decided_in_this_method": false, "net_moment_μB_per_formula_unit": 1.22, "magnetisation_T": 0.16, "site_moments_μB": {"Pd1": 0.34, "Pd2": 0.16, "Pt": 0.29, "Cu": 0.04}, "spin_polarisation_at_fermi_level_percent": -20, "with_spin_orbit": {"sizes_of_spin_moments_μB": {"Pd": {"from": 0.08, "to": 0.19}, "Pt": 0.15}, "net_spin_moment_μB_per_formula_unit": 0.64}, "without_it_on_the_same_k_points": {"sizes_of_spin_moments_μB": {"Pd": {"from": 0.2, "to": 0.4}, "Pt": 0.33}, "net_spin_moment_μB_per_formula_unit": 1.46}, "list_of_orders": [{"order": "parallel spins (0.3 μB on only 1/3 of the Pd)", "energy_meV_per_magnetic_atom": 0}, {"order": "no moments", "energy_meV_per_magnetic_atom": 3.5}, {"order": "spins opposed in all of the Pt–Pt pairs at 7.43 Å (0.4 μB on only 1/3 of the Pd)", "energy_meV_per_magnetic_atom": 3.6}]}, "ground_state": {"method": "r²SCAN", "program": "dft", "energy_above_hull_meV_per_atom": 27}, "notes_on_the_results": {"notes": ["By their coarse meshes of k-points, the list's energies can be several meV off.", "The polarisation is averaged over about 0.1 eV, and is negative since it favours the minority spin.", "The magnetic order is undecided, since the lowest states are too close to rank with confidence. One of them has no moments, and the values are for another. DFT often gives a metal weak moments that the real one lacks, so this one's may not be real.", "This is the lowest state found from 14 collinear starts. The list's distances and energies, per magnetic atom, are from rougher runs with fewer k-points, on the structure relaxed from parallel spins. With the two compared states relaxed and with the full k-points, the best other state lies 3.6 meV per magnetic atom higher. The atoms that count as magnetic here are 1/3 of the Pd and all of the Pt."]}}